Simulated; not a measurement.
{"material": "amorphous SiO₂/largely crystalline HfO₂ with an oxide layer of 75% Nb and 25% Dy", "family": "dipole layers between amorphous silica and largely crystalline hafnia", "design": {"dopant": "Dy", "codopant": "Nb", "share": 75}, "added_cations_1e14_per_cm2": {"Dy": 1.81, "Nb": 5.44}, "method": "Learned potentials made this structure. NEP89 quenched the two films, and PET-MAD relaxed them, and then, with every mass set to 25 u, melted the middle of the stack at 5000 K, held it at 3200 K for 4.5 ps, cooled it to 1400 K in 9 ps and then to 100 K, and relaxed it. r²SCAN in our DFT code at 500 eV (PAW, Γ point, dipole correction) then relaxed it for up to 12 steps, towards 0.12 eV/Å. Atoms tagged 0 stayed where the potentials put them, and those tagged 2 moved as one body. The undoped stacks' and crystalline oxides' values were calculated beforehand in our DFT code, with the same PAW files. A threshold shift is the vacuum step of a blank, which is the same stack with a layer of HfO₂, less this stack's. The learned potential is poor for open 4f shells, so it melted Y in place of Dy, and only the DFT relaxation tells the two apart. There Dy is trivalent, with its 4f electrons held in the core, so their levels are left out of the gap.", "check_against_measurements": "This method missed its check: for six elements, differences between mean shifts were 0.32 V off, where 0.25 was allowed and predicting no change gives 0.44. That supports a large change's direction, and not its size. The other quantities are unchecked. Measured with Dy alone, in other stacks: about −0.25 V from a 1 nm cap, of which an unknown share reached the interface (Van Elshocht et al., Journal of Vacuum Science and Technology B 27, 209, 2009). No measured shift was compared for Nb.", "limits": "There is no silicon channel, gate metal or fixed charge, and the layer was put at the interface by hand. The potentials have no explicit long-range electrostatics. PET-MAD's energies favour large dipoles more than r²SCAN's do, so it probably exaggerates differences between layers. The slab's free faces can set its gap. The melt's height is fixed by an assumed volume for each oxide, which the added thickness mostly repeats.", "note": "This is one small glass. Its step scatters from glass to glass by 0.6 to 1.2 V, depending on the layer, so only the mean of many is a prediction. A state's shares are as our DFT code divides it among the atoms, and another division would give other shares.", "caution": "Some of these results are doubtful; see the notes after them.", "zero_of_the_shifts": "The blank only adds HfO₂ to HfO₂, which should shift nothing, yet its vacuum step lies 0.26 ± 0.05 V from that of the stack with no layer, for an unknown cause. So the zero of these shifts is unsure by about that much, and those from the blank were mostly more negative than the measured ones. This layer's mean shift is negative from the blank and positive from the stack with no layer, so the calculation doesn't show which way it moves a threshold.", "threshold_shift_of_all_cells_V": {"mean": -0.151, "standard_error": 0.07, "cells": 128, "mean_from_the_stack_with_no_layer": 0.113}, "r2SCAN": {"vacuum_step_hafnia_less_silica_eV": -1.655, "slab_gap_eV": 2.723, "highest_filled_state_shares": {"O": 0.94, "Si": 0.0, "Hf": 0.02, "Dy": 0.03, "Nb": 0.0}, "lowest_empty_state_shares": {"O": 0.31, "Si": 0.02, "Hf": 0.01, "Dy": 0.0, "Nb": 0.66}, "threshold_shift_V": 0.921, "largest_force_left_eV_per_angstrom": 1.072, "dopants": {"Dy": {"effective_coordination_number": 4.44, "oxygen_bond_angstrom": 2.263, "share_of_its_oxygens_on_Si": 0.22, "share_of_its_oxygens_on_Hf": 0.44}, "Nb": {"effective_coordination_number": 5.3, "oxygen_bond_angstrom": 1.973, "share_of_its_oxygens_on_Si": 0.24, "share_of_its_oxygens_on_Hf": 0.62}}, "Si_O_Si_bridges": 43, "oxygens_on_one_Si": 10, "O_O_bonds": 0}, "structure_from_the_learned_potentials": {"cell_angstrom": [10.5, 10.5, 30.0], "elements": "O O Si O O O O O O O Si O O O Si Si O O Si Si O O Si Si O O Si O Si Si O Si Si Si Si Si O Si Si O Si O Si O O O O O Si O O O O O O Si O O O O O O O Si O O Si O O O O O O Hf Hf Hf O O O Hf O O O O O Hf O O O Hf Hf Hf O O O Hf O O O O O Hf O O O O O O O Hf O O O O Hf O Hf O O Hf Hf O O O Hf O O O O O Hf O Hf Hf Hf Hf O Hf O O O Hf O Hf Dy Nb O O O O O O O O O O O Dy Nb O O Nb Nb Nb O O O O Nb O", "tags": "10100010110100101111011010000011100011111111101011110000100000100001011122112221211122111112122221211212212122121111121221112222222111121112222111111111111111111111111111", "positions_angstrom": [[8.213, 0.059, 11.746], [10.096, 2.97, 6.237], [1.463, 10.187, 11.435], [10.276, 7.886, 8.36], [8.275, 9.634, 7.716], [0.673, 5.413, 7.478], [8.254, 4.7, 10.573], [6.567, 9.819, 5.572], [1.2, 6.382, 9.944], [0.688, 0.903, 12.18], [7.968, 6.648, 6.586], [5.26, 6.145, 12.901], [10.433, 0.871, 7.781], [6.603, 4.826, 8.578], [5.118, 7.004, 11.542], [10.237, 1.318, 6.226], [4.227, 3.775, 13.359], [9.428, 2.745, 13.46], [7.034, 1.07, 11.209], [2.495, 5.623, 10.54], [8.426, 7.992, 5.73], [3.222, 2.606, 11.282], [5.571, 4.543, 12.8], [3.906, 7.888, 8.136], [3.749, 6.615, 10.743], [9.047, 0.356, 5.602], [1.273, 0.52, 8.612], [5.052, 3.951, 6.756], [8.095, 9.594, 6.104], [8.754, 8.41, 8.668], [5.74, 4.242, 11.171], [4.512, 9.665, 10.81], [3.058, 2.846, 9.692], [2.573, 0.771, 6.072], [4.541, 2.48, 7.207], [5.128, 10.182, 6.237], [3.088, 10.213, 11.449], [0.22, 2.43, 12.542], [9.45, 0.336, 15.77], [8.647, 8.468, 10.265], [6.738, 5.108, 10.177], [5.136, 8.586, 11.851], [2.844, 3.577, 12.538], [2.806, 4.431, 9.476], [2.251, 4.988, 11.994], [2.347, 10.496, 7.508], [5.708, 0.3, 10.603], [4.578, 6.407, 7.987], [9.019, 3.339, 10.125], [10.298, 3.067, 11.09], [6.374, 6.647, 10.558], [7.872, 2.12, 10.249], [7.896, 7.128, 8.155], [5.435, 1.147, 6.919], [3.135, 2.264, 6.411], [9.962, 4.317, 7.199], [6.558, 1.736, 12.619], [4.354, 2.448, 8.813], [2.32, 7.533, 7.897], [6.473, 6.124, 6.228], [8.878, 5.3, 6.476], [1.109, 0.936, 5.391], [4.126, 8.838, 9.47], [0.96, 6.769, 8.372], [9.624, 3.639, 8.646], [4.681, 8.892, 7.122], [5.628, 5.337, 7.379], [1.824, 1.929, 9.207], [3.78, 10.468, 5.313], [0.617, 8.937, 12.097], [1.554, 2.985, 13.308], [0.993, 10.066, 9.868], [5.679, 5.608, 22.677], [6.934, 2.106, 24.258], [5.404, 2.108, 17.129], [6.054, 2.169, 20.567], [8.402, 5.61, 22.863], [5.679, 2.107, 22.676], [5.642, 0.358, 24.633], [3.154, 0.259, 19.336], [5.64, 7.363, 24.632], [3.361, 8.983, 15.402], [4.476, 7.443, 20.984], [9.455, 5.354, 19.263], [0.387, 3.859, 24.624], [9.518, 7.359, 23.151], [3.313, 7.449, 17.488], [7.081, 3.976, 20.551], [2.185, 2.183, 19.262], [1.346, 2.072, 17.262], [8.558, 0.379, 19.072], [6.936, 9.105, 24.258], [7.263, 9.026, 18.992], [3.154, 2.11, 22.872], [5.682, 9.104, 22.675], [9.516, 3.859, 23.15], [0.388, 0.358, 24.625], [8.923, 7.192, 17.599], [8.404, 9.108, 22.864], [1.127, 6.4, 18.742], [0.303, 6.716, 15.949], [4.266, 7.362, 23.162], [6.956, 6.064, 18.885], [8.083, 7.357, 24.681], [2.828, 3.859, 24.684], [3.475, 2.819, 17.061], [5.64, 3.861, 24.633], [9.718, 9.122, 19.184], [8.081, 3.859, 24.677], [1.678, 9.108, 24.258], [4.557, 3.768, 20.936], [0.386, 7.359, 24.625], [4.479, 9.038, 19.025], [1.76, 0.291, 20.8], [3.589, 3.726, 18.996], [1.898, 4.376, 20.259], [7.662, 4.169, 18.513], [0.43, 5.603, 22.668], [7.294, 2.092, 18.684], [1.68, 5.606, 24.257], [6.935, 5.609, 24.258], [10.032, 3.808, 21.095], [4.507, 0.249, 21.056], [9.744, 0.475, 20.983], [9.517, 0.36, 23.152], [3.151, 9.111, 22.872], [2.827, 0.359, 24.687], [3.152, 5.61, 22.871], [0.426, 2.107, 22.67], [8.083, 0.357, 24.68], [4.268, 0.36, 23.164], [10.21, 1.744, 18.735], [4.813, 8.791, 16.658], [0.608, 9.062, 20.597], [5.889, 9.168, 20.571], [4.268, 3.861, 23.161], [10.141, 9.384, 15.478], [0.568, 2.067, 20.559], [4.654, 1.82, 19.128], [0.428, 9.104, 22.67], [8.4, 2.108, 22.864], [1.68, 2.108, 24.256], [2.826, 7.359, 24.686], [5.778, 5.668, 20.533], [8.494, 7.843, 15.572], [8.379, 7.504, 19.377], [8.563, 0.131, 17.097], [1.946, 8.978, 19.07], [7.072, 0.406, 20.634], [6.914, 4.17, 13.582], [7.009, 7.388, 20.906], [6.436, 8.079, 15.892], [2.244, 0.287, 17.44], [6.726, 2.522, 15.662], [8.863, 4.515, 16.914], [0.093, 1.477, 15.864], [5.636, 3.961, 18.148], [1.616, 8.694, 16.5], [7.625, 2.375, 14.056], [9.708, 7.336, 20.961], [5.223, 0.201, 16.968], [0.513, 5.55, 20.515], [9.204, 8.992, 11.976], [3.129, 7.403, 19.387], [4.057, 5.693, 19.285], [8.554, 7.946, 13.235], [1.14, 4.106, 17.306], [8.388, 0.646, 14.561], [10.434, 5.546, 17.331], [1.776, 7.242, 20.902]]}, "structure_after_r2SCAN": {"cell_angstrom": [10.5, 10.5, 30.0], "elements": "O O Si O O O O O O O Si O O O Si Si O O Si Si O O Si Si O O Si O Si Si O Si Si Si Si Si O Si Si O Si O Si O O O O O Si O O O O O O Si O O O O O O O Si O O Si O O O O O O Hf Hf Hf O O O Hf O O O O O Hf O O O Hf Hf Hf O O O Hf O O O O O Hf O O O O O O O Hf O O O O Hf O Hf O O Hf Hf O O O Hf O O O O O Hf O Hf Hf Hf Hf O Hf O O O Hf O Hf Dy Nb O O O O O O O O O O O Dy Nb O O Nb Nb Nb O O O O Nb O", "tags": "10100010110100101111011010000011100011111111101011110000100000100001011122112221211122111112122221211212212122121111121221112222222111121112222111111111111111111111111111", "positions_angstrom": [[8.007, 0.042, 11.132], [10.096, 2.97, 6.237], [1.264, 9.982, 11.397], [10.276, 7.886, 8.36], [8.275, 9.634, 7.716], [0.673, 5.413, 7.478], [8.248, 4.737, 10.581], [6.567, 9.819, 5.572], [1.195, 6.36, 9.942], [0.636, 0.8, 12.083], [7.968, 6.648, 6.586], [5.337, 6.064, 12.873], [10.433, 0.871, 7.781], [6.603, 4.826, 8.578], [5.103, 6.985, 11.551], [10.237, 1.318, 6.226], [4.193, 3.719, 13.349], [9.481, 2.388, 13.579], [6.87, 1.129, 10.947], [2.462, 5.593, 10.566], [8.426, 7.992, 5.73], [3.23, 2.561, 11.278], [5.561, 4.445, 12.804], [3.906, 7.888, 8.136], [3.697, 6.587, 10.834], [9.047, 0.356, 5.602], [1.273, 0.52, 8.612], [5.052, 3.951, 6.756], [8.095, 9.594, 6.104], [8.754, 8.41, 8.668], [5.787, 4.174, 11.197], [4.368, 9.628, 10.844], [3.059, 2.822, 9.694], [2.573, 0.771, 6.072], [4.541, 2.48, 7.207], [5.128, 10.182, 6.237], [2.901, 9.978, 11.519], [0.184, 2.267, 12.494], [8.955, -0.859, 14.964], [8.71, 8.433, 10.259], [6.723, 5.097, 10.172], [5.115, 8.573, 11.844], [2.798, 3.51, 12.524], [2.815, 4.41, 9.505], [2.185, 4.919, 12.005], [2.347, 10.496, 7.508], [5.4, 0.416, 10.622], [4.578, 6.407, 7.987], [8.924, 3.343, 10.074], [10.1, 2.967, 11.14], [6.284, 6.615, 10.498], [7.657, 2.258, 10.021], [7.896, 7.128, 8.155], [5.435, 1.147, 6.919], [3.135, 2.264, 6.411], [9.962, 4.317, 7.199], [6.698, 1.825, 12.448], [4.354, 2.448, 8.813], [2.32, 7.533, 7.897], [6.473, 6.124, 6.228], [8.878, 5.3, 6.476], [1.109, 0.936, 5.391], [4.085, 8.798, 9.484], [0.96, 6.769, 8.372], [9.624, 3.639, 8.646], [4.681, 8.892, 7.122], [5.628, 5.337, 7.379], [1.81, 1.926, 9.219], [3.78, 10.468, 5.313], [0.28, 8.859, 12.063], [1.504, 2.871, 13.255], [0.973, 9.999, 9.798], [5.174, 4.251, 21.796], [6.429, 0.749, 23.378], [4.857, 0.774, 16.314], [5.672, 0.914, 19.702], [7.898, 4.253, 21.983], [5.175, 0.75, 21.796], [5.137, -1.0, 23.753], [2.69, -1.095, 18.572], [5.136, 6.006, 23.752], [2.903, 7.674, 14.495], [3.972, 6.124, 20.088], [8.978, 3.937, 18.266], [-0.118, 2.502, 23.744], [9.014, 6.001, 22.271], [2.744, 6.19, 16.598], [6.644, 2.752, 19.691], [1.788, 0.839, 18.495], [0.962, 0.722, 16.493], [8.077, -0.958, 18.239], [6.432, 7.748, 23.378], [6.807, 7.729, 18.111], [2.65, 0.752, 21.992], [5.178, 7.746, 21.794], [9.012, 2.501, 22.27], [-0.117, -0.999, 23.745], [8.478, 5.858, 16.65], [7.899, 7.75, 21.984], [0.611, 5.066, 17.84], [-0.086, 5.424, 15.039], [3.762, 6.004, 22.282], [6.492, 4.738, 17.932], [7.579, 5.999, 23.801], [2.324, 2.501, 23.804], [3.001, 1.538, 16.258], [5.136, 2.504, 23.753], [9.266, 7.782, 18.253], [7.577, 2.501, 23.796], [1.174, 7.75, 23.378], [4.098, 2.414, 20.072], [-0.118, 6.001, 23.745], [4.039, 7.717, 18.101], [1.245, -1.055, 19.999], [3.151, 2.41, 18.217], [1.433, 3.092, 19.366], [7.206, 2.85, 17.544], [-0.075, 4.245, 21.788], [7.001, 0.844, 18.044], [1.176, 4.249, 23.376], [6.431, 4.251, 23.378], [9.554, 2.462, 20.198], [3.978, -1.174, 20.203], [9.238, -0.882, 20.106], [9.013, -0.998, 22.272], [2.647, 7.754, 21.992], [2.323, -0.998, 23.807], [2.648, 4.253, 21.99], [-0.078, 0.749, 21.79], [7.579, -1.0, 23.799], [3.763, -0.998, 22.283], [9.839, 0.341, 17.878], [4.324, 7.506, 15.819], [0.105, 7.703, 19.722], [5.412, 7.832, 19.697], [3.764, 2.504, 22.281], [9.434, 8.113, 14.613], [0.102, 0.703, 19.707], [4.271, 0.396, 18.26], [-0.076, 7.746, 21.79], [7.895, 0.75, 21.984], [1.176, 0.751, 23.376], [2.322, 6.001, 23.805], [5.34, 4.355, 19.622], [7.87, 6.358, 14.556], [7.903, 6.183, 18.412], [8.001, -0.926, 16.24], [1.488, 7.681, 18.275], [6.56, -0.932, 19.791], [6.873, 4.062, 13.74], [6.531, 6.046, 19.973], [5.961, 6.66, 15.275], [1.934, -1.055, 16.605], [6.521, 1.592, 15.396], [8.374, 3.199, 15.836], [-0.185, 0.022, 15.103], [5.149, 2.589, 17.463], [1.134, 7.472, 15.544], [7.647, 2.187, 14.012], [9.198, 5.962, 20.021], [4.862, -1.082, 15.911], [-0.008, 4.185, 19.612], [8.802, 9.054, 12.082], [2.628, 6.07, 18.497], [3.582, 4.383, 18.368], [7.834, 7.684, 12.664], [0.61, 2.747, 16.407], [8.228, -0.111, 13.646], [9.998, 4.244, 16.379], [1.271, 5.878, 20.007]]}, "notes_on_the_results": {"known_limit": "Where our DFT code holds a lanthanide's 4f shell in the core, it uses pslibrary's PAW files with an added f projector. That projector was set by agreement with VASP, so a repeat in VASP isn't wholly independent. "}, "run_times": ["melt and quench of 2 cells with the learned potential PET-MAD, 64 runs (170 atoms): 2,602 to 6,623 s each on 4 vCPUs (AMD EPYC, Intel Xeon).", "r²SCAN relaxation in our DFT code, 128 runs (170 atoms): 112 to 731 s each on 16 vCPUs (AMD EPYC, Intel Xeon).", "HSE06 single point in our DFT code, 4 runs (170 atoms): 587 to 910 s each on 16 vCPUs (AMD EPYC, Intel Xeon)."]}